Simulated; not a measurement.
{"formula": "CdO", "space_group": "I4/m", "property": "refractive index and optical absorption", "method": {"name": "r²SCAN by independent particles, moved to HSE06's gap, without excitons, local fields, phonons or spin–orbit coupling", "program": "dft", "known_error": "In our tests on 54 crystals with direct gaps over 1.2 eV, it missed the refractive index measured below the gap by 3% on average, while Abbe numbers were about a quarter too high, and absorption near the edge was often only half the measured."}, "notes": ["The onsets share the error of HSE06's gap. In our tests on 31 oxides and halides of Zn, Cd, Ga, In, Ge, Sn or Sb, HSE06's gap was nearly always narrower than the measured one, by 0.55 eV on average.", "The remaining notes are on the crystal's structure and ground state.", "The gap of an oxide of Zn, Cd, In or tetravalent Sn in r²SCAN is often half the real one."], "caution": "Some of these results are doubtful; see the notes after them.", "values": {"refractive_index_at_long_wavelengths": 2.02, "electronic_permittivity": 4.09, "refractive_index_at_589_nm": 2.27, "refractive_index_at_589_nm_by_polarisation": {"across c": 2.34, "along c": 2.13}, "birefringence_at_long_wavelengths": 0.022, "birefringence_at_589_nm": 0.207, "abbe_number": null, "onset_of_direct_absorption_at_1_per_μm_eV": 1.63, "onset_above_band_gap_eV": 0.04, "onset_of_direct_absorption_at_10_per_μm_eV": 2.24, "direct_absorption_at_589_nm_per_μm": 8.5, "efficiency_of_an_ideal_solar_cell_0.5_μm_thick_by_direct_absorption_percent": 28.5}, "measured": ["Measured on CdO (Fm-3m): electronic permittivity 5.4.", "Measured on CdO (phase not stated): refractive index 2.49 (lithium light).", "Measured on CdO (monteponite (halite type), Fm-3m): refractive index 2.49 (at 589 nm).", "Measured on CdO (phase not stated): refractive index 2.49 (298 K, lithium line).", "Measured on CdO (NaCl type, Fm-3m): refractive index 2.49 (average over various wavelengths).", "Measured on CdO (Fm-3m): refractive index 2.37 (at 589 nm).", "Measured on CdO (Fm-3m): refractive index 2.49 (at 671 nm, lithium light)."], "structure": {"cell": {"a": 9.066, "c": 3.76}, "sites": [["Cd", "8h", 0.1108, 0.289, 0], ["O", "8h", 0.1231, 0.7078, 0]], "relaxed_in": "r²SCAN", "starting_structure": "a calculated one from the Alexandria database"}, "ground_state": {"method": "r²SCAN", "program": "dft", "energy_above_hull_meV_per_atom": 171, "magnetic_order": "none"}, "notes_on_the_results": {"notes": ["Every transition is moved up by 0.97 eV, which makes the least direct gap 1.61 eV, as in HSE06. That is also its band gap, to within 0.02 eV.", "The transition across r²SCAN's least direct gap, at Γ, is allowed: its Kane energy 2|p|²/m is 1.22 eV, as a mean over polarisations (0.00 across c and 3.6 along c).", "Some polarisation reaches 1 per μm at 1.61 eV, and at 1.89 eV all of them do, a spread of 0.28 eV. By axis, it is first reached at 1.89 eV across c and 1.61 eV along c.", "Up to 9 eV, the mean ε₂, smoothed by 0.1 eV, has peaks of 2.0 at 2.5 eV and 1.9 at 6.9 eV.", "Light of 589 nm lies above the direct gap, so the index there is the real part of a complex one, which we haven't tested and which can change fast with the wavelength. The mean index doesn't rise from 656 nm to 486, where it is 2.36 and 2.08, so it has no Abbe number.", "Sunlight (AM1.5G) offers 25.7 mA/cm² above the band gap of 1.59 eV, of which a film 500 nm thick on a mirror, with no reflection at its front, absorbs 24.0. With only the radiative loss of a perfect absorber with that gap, a film's efficiency would be 28.5%. That is as uncertain as the absorption near the edge.", "The shift exceeds the gap that it corrects, so the strength of the absorption near the edge is uncertain.", "The remaining notes are on the crystal's structure and ground state.", "The crystal lies 171 meV per atom above another structure of this formula, a measured one (COD 9006671) in space group Fm-3m."]}, "run_times": {"this_property": ["HSE06 single point with band energies (8 atoms, 162 k-points, bands at 3 k-points): 34 s on 16 vCPUs (Intel Xeon).", "r²SCAN single point with independent-particle optics (8 atoms, 192 k-points, 83 bands, k·p interpolation between the k-points): 72 s on 4 vCPUs (Intel Xeon).", "r²SCAN single point with independent-particle optics (8 atoms, 192 k-points, 1 k-point for the optics, 12 empty bands): 20 s on 4 vCPUs (Intel Xeon).", "Together these used 15 vCPU-minutes."]}}